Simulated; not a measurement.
{"series": "Decomposition of Pt(CH3)3(L) in the gas", "what_changes": "the ligand L", "about": "These values are gathered from the members' own records, and the series may have further members that aren't given here. A pair of members is compared in the methods that have both. The methods disagree on it if two put it in opposite orders, each by more than any stated margin, and it's otherwise too close to tell if one is within that margin. Signs are counted likewise. A percentage is null where the mean size is within the margin. Agreement between methods doesn't show that they're right.", "quantities": [{"quantity": "log10 of the forward rate per second of the first step of decomposition, or of a ceiling on it, at 300 °C", "methods_and_checks": ["Single points in Gaussian bases in the DFT code, on PBE0-D3(BJ) structures, for the single steps that a search with the learned potential OrbMol-v2 found likeliest. Saddles have transition-state theory's rates, and bonds that break without one a ceiling, from rejoining at every collision. The rates are for 10 Pa of the vapour in 100 Pa of N2, and are forward ones alone, so less is lost where the products rejoin. Surfaces, chains and routes of several steps aren't counted, and can be far faster. Against 5 measured rates of silanes' and aluminium alkyls' eliminations at high pressure, the rates were off by a mean factor of 18.1 in ωB97M-V, 19.8 in PBE0-D3(BJ) and 86.0 in r²SCAN-D4. As free-energy barriers, in ωB97M-V, 8 differences between them of over 0.2 eV (0.68 on average) were 29% off, and 100% had the right sign. So ωB97M-V missed our pass mark (tenfold, with differences under 50% off and 85% right in sign). No transition metal's rate was checked, nor the slowing at low pressure."], "members": [{"member": "Pt(CH3)3Cp", "note": "In ωB97M-V at 300 °C the fastest is Pt(CH3)3Cp → Pt(CH3)2Cp + CH3, which has only a ceiling. It's for single molecules, with no oligomer counted. Its own record has doubts.", "ωB97M-V": -0.8, "PBE0-D3(BJ)": -0.5, "r²SCAN-D4": 0.5, "ωB97M(2)": -2.1, "CCSD(T)": -1.7}, {"member": "Pt(MeCp)(CH3)3", "note": "In ωB97M-V at 300 °C the fastest is Pt(MeCp)(CH3)3 → Pt(MeCp)(CH3)2 + CH3, which has only a ceiling. It's for single molecules, with no oligomer counted. Its own record has doubts.", "ωB97M-V": -0.8, "PBE0-D3(BJ)": -0.4, "r²SCAN-D4": 0.7, "ωB97M(2)": -2.1, "CCSD(T)": -1.7}], "agreement": {"margin": 0.5, "all methods": {"on_each_member's_sign": {"agree": 0, "disagree": 1, "too_close_to_tell": 1}, "on_each_pair's_order": {"agree": 0, "disagree": 0, "too_close_to_tell": 1}}, "PBE0-D3(BJ) against ωB97M-V": {"on_each_member's_sign": {"agree": 0, "disagree": 0, "too_close_to_tell": 2}, "on_each_pair's_order": {"agree": 0, "disagree": 0, "too_close_to_tell": 1}, "mean_difference": 0.35, "mean_absolute_difference_as_percent_of_the_mean_size": 43.8, "mean_absolute_difference_in_changes_between_members_as_percent_of_their_mean_size": null}, "r²SCAN-D4 against ωB97M-V": {"on_each_member's_sign": {"agree": 0, "disagree": 1, "too_close_to_tell": 1}, "on_each_pair's_order": {"agree": 0, "disagree": 0, "too_close_to_tell": 1}, "mean_difference": 1.4, "mean_absolute_difference_as_percent_of_the_mean_size": 175.0, "mean_absolute_difference_in_changes_between_members_as_percent_of_their_mean_size": null}, "ωB97M(2) against ωB97M-V": {"on_each_member's_sign": {"agree": 2, "disagree": 0}, "on_each_pair's_order": {"agree": 0, "disagree": 0, "too_close_to_tell": 1}, "mean_difference": -1.3, "mean_absolute_difference_as_percent_of_the_mean_size": 162.5, "mean_absolute_difference_in_changes_between_members_as_percent_of_their_mean_size": null}, "CCSD(T) against ωB97M-V": {"on_each_member's_sign": {"agree": 2, "disagree": 0}, "on_each_pair's_order": {"agree": 0, "disagree": 0, "too_close_to_tell": 1}, "mean_difference": -0.9, "mean_absolute_difference_as_percent_of_the_mean_size": 112.5, "mean_absolute_difference_in_changes_between_members_as_percent_of_their_mean_size": null}}}]}